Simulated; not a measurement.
{"formula": "AgTi2(PO4)3", "space_group": "R-3c", "property": "band gap", "method": {"name": "HSE06, without phonons or spin–orbit coupling, but for the values that name the coupling", "program": "dft", "known_error": "In our tests on 25 oxides of early transition metals to which it gave 2 to 4 eV, HSE06 missed the measured gap, mostly an edge of absorption, by 0.4 eV on average, and was usually too wide."}, "notes": ["HSE06's band edges were sought on its k-mesh, at points where the ground state's bands lie at or near their edges, and where its own levels pointed to a narrower gap. So a place that symmetry doesn't fix is usually taken from those bands, and is only rough.", "Coordinates of k are in the reciprocal axes of the conventional cell."], "structure": {"cell": {"a": 8.536, "c": 22.074}, "sites": [["Ag", "6b", 0, 0, 0], ["Ti", "12c", 0, 0, 0.1455], ["P", "18e", 0.2859, 0, 0.25], ["O", "36f", 0.0269, 0.1981, 0.1935], ["O", "36f", 0.0285, 0.1935, 0.9098]], "relaxed_in": "r²SCAN", "starting_structure": "a calculated one from the Materials Cloud three-dimensional crystals database, as copied in the data set Massive Atomic Diversity"}, "values": {"band_gap_eV": 3.72, "gap_type": "indirect", "valence_top_at": "Γ", "conduction_bottom_at": "near k = (0.2, 0.2, 0)", "least_direct_gap_eV": 3.76, "least_direct_gap_at": "near k = (0.16, 0.06, 0.03)", "band_gap_with_spin_orbit_eV": 3.65}, "ground_state": {"method": "r²SCAN", "program": "dft", "energy_above_hull_meV_per_atom": 0, "band_gap_eV": 2.32, "magnetic_order": "none"}, "notes_on_the_results": {"notes": ["At their nearest, the two edges' k-points lie 0.29 Å⁻¹ apart.", "The gap with spin–orbit coupling is HSE06's, less the 0.07 eV that the coupling takes from the gap in r²SCAN on this structure."]}, "run_times": {"this_property": ["HSE06 single point with band energies (36 atoms, 25 k-points, bands at 1 k-point): 53 s on 16 vCPUs (AMD EPYC).", "r²SCAN+SOC single point with band energies (36 atoms, 25 k-points, with a search for the band edges over many further k-points): 20 s on 16 vCPUs (AMD EPYC).", "Together these used 19 vCPU-minutes.", "Of these, the runs added for a study of the band edges with spin–orbit coupling (methods run: r²SCAN+SOC) used 5.3 vCPU-minutes.", "A calculation may also rest on runs that weren't added for it."]}}